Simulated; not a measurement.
{"series": "The size of Sn on a site of Ti in metals", "what_changes": "the host", "about": "These values are gathered from the members' own records, and the series may have further members that aren't given here. A pair of members is compared in the methods that have both. The methods disagree on it if two put it in opposite orders, each by more than any stated margin, and it's otherwise too close to tell if one is within that margin. Signs are counted likewise. A percentage is null where the mean size is within the margin. Agreement between methods doesn't show that they're right.", "quantities": [{"quantity": "the relaxation volume, in Å³", "methods_and_checks": ["Plane-wave PAW DFT, from supercells' stresses, with each method on its own lattice. On about 4×4×4 k-points the main method (PBEsol, or RPBE in Fe, Co and Ni) missed 63 measured volumes of solutes and vacancies in elemental metals by just over 25% of their mean size on average, with every clear sign right, which narrowly fails a mark that was set beforehand. It was worst in iron and for both vacancies that were checked, whose contractions came out about twice the measured ones. No compound was checked. The series' departures from straight lines depend on the k-mesh, and are unsure."], "members": [{"member": "C54 TiSi2", "PBEsol": 10.2, "r²SCAN": 11.1, "RPBE": 11.8}, {"member": "rock-salt TiC", "PBEsol": 6.6, "r²SCAN": 6.4, "RPBE": 7.0}, {"member": "rock-salt TiN", "PBEsol": 7.0, "r²SCAN": 6.8, "RPBE": 7.7}], "agreement": {"margin": 0.7, "all methods": {"on_each_member's_sign": {"agree": 3, "disagree": 0}, "on_each_pair's_order": {"agree": 2, "disagree": 0, "too_close_to_tell": 1}}, "r²SCAN against PBEsol": {"on_each_member's_sign": {"agree": 3, "disagree": 0}, "on_each_pair's_order": {"agree": 2, "disagree": 0, "too_close_to_tell": 1}, "mean_difference": 0.167, "mean_absolute_difference_as_percent_of_the_mean_size": 5.5, "mean_absolute_difference_in_changes_between_members_as_percent_of_their_mean_size": 30.6}, "RPBE against PBEsol": {"on_each_member's_sign": {"agree": 3, "disagree": 0}, "on_each_pair's_order": {"agree": 2, "disagree": 0, "too_close_to_tell": 1}, "mean_difference": 0.9, "mean_absolute_difference_as_percent_of_the_mean_size": 11.3, "mean_absolute_difference_in_changes_between_members_as_percent_of_their_mean_size": 33.3}}}]}